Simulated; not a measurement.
{"formula": "YPtSn4", "space_group": "Cmcm", "property": "optical response and colour of a metal", "method": {"name": "r²SCAN", "program": "dft", "known_error": "In our tests on 21 metals, its reflectance near 633 nm missed the measured one by 4 percentage points in the median, but by 19 to 28 in copper, TiN and AuAl₂, and in an earlier test by 38 in VN."}, "notes": ["The spectrum is that of independent particles, without local fields or spin–orbit coupling. The free electrons' damping isn't calculated, but taken as 0.1 eV. The transitions between bands are smeared by 0.1 eV, and their lifetimes, which would smooth peaks and dips, are left out.", "A reflectance is a flat surface's at normal incidence, and the colour is that of its mirror reflection in daylight. They and ε are means over polarisations. The film is free-standing and has that mean ε, and the sunlight is AM1.5G. The sphere is far smaller than the wavelength, and a value for a range is a mean over photon energy.", "The lowest plasmon is taken as the first energy at which ε₁ rises through zero with an ε₂ under 2, or under 5 if that zero is sharp. The strongest peak of energy loss can lie far higher. Over 8 eV ε₁ often grazes zero, so the plasmon can be many eV wide, and another zero could have counted. Its energy hasn't been tested against measurement.", "The remaining notes are on the crystal's structure and ground state.", "r²SCAN puts grey tin, the reference for Sn, about 0.1 eV per atom too far below white tin, the metal (against the real difference in Mehl et al., arXiv:2010.07168). So a metal's formation energy can be about 0.1 eV too high for each Sn atom, as our fit to measured intermetallics also finds, with a wide scatter. That changes its energy above the hull only where elemental Sn is a competing phase."], "structure": {"cell": {"a": 4.341, "b": 21.301, "c": 6.409}, "sites": [["Y", "4c", 0, 0.4096, 0.25], ["Pt", "4c", 0, 0.6948, 0.25], ["Sn", "4a", 0, 0, 0], ["Sn", "4c", 0, 0.5698, 0.25], ["Sn", "8f", 0, 0.1925, 0.5127]], "relaxed_in": "r²SCAN", "starting_structure": "a calculated one from the Alexandria database"}, "values": {"unscreened_plasma_energy_of_free_electrons_eV": 4.53, "least_unscreened_plasma_energy_over_polarisations_eV": 2.1, "polarisation_of_plasmon_and_onset": "along c", "lowest_plasmon_eV": 13.75, "interband_onset_eV": null, "reflectance_percent": {"450 nm": 63, "550 nm": 63, "633 nm": 65, "650 nm": 65}, "permittivity_at_633_nm": {"ε1": -6.7, "ε2": 29}, "interband_ε2": {"0.5 eV": 68, "0.75 eV": 45, "1 eV": 38, "1.25 eV": 34, "1.5 eV": 34, "2 eV": 28, "3 eV": 16, "5 eV": 6.7}, "plasmonic_quality_−ε1/ε2_at_633_nm": 0.23, "colour_CIELAB": {"L*": 83, "a*": 2, "b*": 0, "C*": 2}, "sunlight_absorbed_by_an_opaque_piece_percent": 35, "daylight_through_a_10_nm_film_percent": 17, "width_of_hyperbolic_range_eV": 0.0, "absorption_of_a_small_sphere_in_water_um2_per_um3": {"400 to 700 nm": 12, "700 to 1350 nm": 3.7}, "mean_interband_ε2_from_800_to_2500_nm": 41}, "ground_state": {"method": "r²SCAN", "program": "dft", "energy_above_hull_meV_per_atom": 130, "magnetic_order": "none"}, "notes_on_the_results": {"notes": ["The free electrons' plasma energy is 4.53 eV (5.2 along a, 2.1 along b and 5.5 along c). The plasmon is given for light polarised along c, where the crystal conducts best. With the transitions between bands, the lowest plasmon lies at 13.75 eV, where that polarisation's ε₁ rises through zero and ε₂, with the free electrons' part, is 0.45.", "For light polarised along c, the ε₂ of the transitions between bands is already over 1 at 0.3 eV, the lowest energy that is looked at, so no onset is given. A clear window, in which it stays under 1 just above the plasmon, is looked for only where the plasmon lies under 5 eV.", "At 633 nm, by axis, ε is −9.3 + 26i along a, 1.2 + 33i along b and −12 + 28i along c. Depending on the polarisation, it reflects 65% along a, 61% along b and 68% along c, a contrast of 7 points.", "The absorption of a small sphere of it in water has no strong, clear peak between 0.5 and 5 eV, but rises to 78 μm² per μm³ by 5 eV. The sphere's plasmon needs ε₁ near −3.5 and a small ε₂.", "From 0.3 eV, the lowest energy that is looked at, to 2.02 eV, ε₁ is negative for one polarisation and positive for another, and that is the widest of several such stretches. But to count as hyperbolic it has to be larger in size than ε₂ in both, and no such range is 0.05 eV wide. Within that stretch it comes nearest at 0.72 eV, where ε is −46 + 51i along a, 23 + 45i along b and −48 + 58i along c."]}, "run_times": {"this_property": ["r²SCAN single point with independent-particle optics (12 atoms, 200 k-points, 190 bands, k·p interpolation between the k-points): 3.8 min on 4 vCPUs (Intel Xeon)."]}}